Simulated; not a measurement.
{"property": "hyperfine couplings of a paramagnetic defect, as ESR and ENDOR would see them", "host": "wurtzite ZnO", "formula": "ZnO", "defect": "Ag on a site of Zn next to F on a site of O", "symbol": "Ag_Zn–F_O", "charge": 1, "spin_S": "1/2", "method": "Every coupling is calculated by DFT, and not measured, in the plane-wave PAW program VASP 6.6.1 (a patched build), with the tensors as in Szász, Hornos, Marsman and Gali (Phys. Rev. B 88, 075202). Each is under its method's name: the screened hybrid HSE06; DD-PBE0, an unscreened hybrid with a share of 1/ε∞ = 0.229 of exact exchange (with ε∞ from r²SCAN in our DFT code); the meta-GGA r²SCAN; or the GGA PBEsol. With less exact exchange a trapped carrier tends to spread further. The cell has 140 sites, on r²SCAN's lattice from our DFT code, with the Γ point alone, a cutoff of 400 eV and the PAW files Ag_sv_GW, F, O and Zn_GW. The starting structure and the spin came from an earlier search over sites, shapes and spins, in r²SCAN and HSE06 in our DFT code. HSE06 relaxed it at that spin, aiming at forces under 0.05 eV/Å. Each method was then made self-consistent at that one structure and spin, from HSE06's orbitals. To show the one k-point's error, which is probably smaller in the hybrids, PBEsol was also run on a 2×2×2 Monkhorst–Pack mesh. The contact term includes VASP's perturbative term for the core's polarisation at Ag, F and O, which VASP finds with a GGA's potential in every method. It leaves out the frozen core's polarisation at Zn. The calculation is scalar-relativistic, with no spin–orbit coupling, and so has no g shift and no orbital term. It has no vibrations either. Nuclear spins, moments and abundances are from EasySpin's table, after Stone (IAEA INDC(NDS)-0658 and 0650). For Zn the quadrupole moment is from Stone's later table (INDC(NDS)-0833).", "lab_check": "For transition-metal guests' own nuclei, the method missed its check against 28 measured couplings: HSE06's median error in a coupling's size was 39%, with 8 within 30%. DD-PBE0's was 39%, r²SCAN's 51% and PBEsol's 48%. Even the 16 d³ and d⁵ ions of V to Fe, which have little orbital moment, were all too small in size in HSE06, by 30 to 57%. The 5 d⁷ and d⁸ ions of Co, Ni and Cu, whose orbital term is left out, were all too large, by 15 to 216%. For nuclei other than transition-metal guests' own, the method passed its check against 73 measured couplings of 45 centres: HSE06's median error in a coupling's size was 7%, with 65 within 30%. DD-PBE0's was 7%, r²SCAN's 10% and PBEsol's 19%. HSE06's median error in 16 measured quadrupole couplings' sizes was 8%, and 58 of 71 centres had the point group of their source's model. Signs weren't checked, and many of the measured values were read from abstracts or from others' tables. Another 8 measured centres have no finished calculation.", "known_error": "In tests in HSE06 on a few centres, the largest coupling of the atom with the most spin changed by up to 7% in a cell twice as large (5 centres, in SiC, AlN, Si₃N₄ and HfO₂), by up to 3% with a higher cutoff and finer grids (9 centres), and by under 1% when relaxed further (10). In the first two of those tests, weaker couplings changed by up to 11% and 6%. All of those were at the Γ point. For five more centres in smaller cells of InGaZnO₄, In₂O₃ and ZnO, three of them at a mean-value point, the higher cutoff and finer grids changed none by over 4%. In narrower gaps the spin reaches further, and the errors are larger: for Se⁺ in Si, in PBEsol, 512 sites on a mesh changed the nearest Si's coupling by about 20%, and a weaker one by over a factor of two. Each PAW file was tested on a few small radicals or free ions, against all-electron X2C in PySCF in the same functional, with the coupling's operator by our own code. Each isotope below has VASP's error in a for the worst test with s-like spin, and for the worst with pure p or d spin, whose a comes from polarisation alone, where there was such a test. Those errors are percentages of the all-electron HSE06 value, and a positive one lies on the side away from zero. With p or d spin, much of r²SCAN's and PBEsol's difference from HSE06 in a is this error in the core's treatment, so b and the atoms' spins compare the functionals more fairly. The field gradients weren't tested in that way. Quadrupole couplings of B, Zn, Ga, Ge and In may be somewhat off. Searching 61 defects again, with three times the random moves, found a lower state at 7 of their 183 stable charges (4%).", "definitions": "Couplings are for H = S·A·I, with the state's whole spin S, and include the sign of the isotope's magnetic moment. The isotropic part a is the contact term. The axial part b is half of the dipolar principal value of largest size, so an axial tensor has a + 2b along its axis and a − b across it. At g = 2, 28.0 MHz splits a line by 1 mT. Vzz is the electric field gradient's principal value of largest size, and η is |Vxx − Vyy|/|Vzz|. In the methods other than HSE06, b and Vzz are from the principal values whose axes lie nearest to HSE06's. An atom's spin is the net spin, in electrons, of all the space that is nearer to it than to any other atom, so a vacancy's is shared among its neighbours. The parts by angular momentum are those within its PAW sphere, which misses much of a diffuse orbital and can take in some of a neighbour's. Places are in Å from the defect's middle. They and the axes are in the Cartesian frame of the primitive cell below. A small v is a vacancy.", "notes": ["Spin lies in the d shell of Ag. Except in high-spin d⁵ and octahedral d³, the missing orbital term can change its couplings by up to a factor of three, or even their sign."], "structure_in_HSE06": {"in_words": "One Ag lies 0.44 Å from a 4-fold site of Zn, with 3 O at 2.05 to 2.14 Å and 1 F at 2.58 Å. One F lies on a 4-fold site of O, with 3 Zn at 2.08 to 2.11 Å and 1 Ag at 2.58 Å. Those two atoms are 2.58 Å apart.", "atoms_as_element_x_y_z_spin": ["Ag -1.09 0.63 0.29 0.43", "F 1.09 -0.63 -0.29 0.00", "O -0.64 2.57 -0.24 0.14", "O -2.54 -0.72 -0.24 0.14", "Zn 2.67 0.51 0.46 0.00", "Zn 0.90 -2.57 0.46 0.00", "Zn 0.90 -0.53 -2.39 0.00", "O -0.76 0.44 2.39 0.23"]}, "spin_on_all_atoms_by_element": {"HSE06": {"Ag": 0.43, "F": 0.0, "O": 0.56, "Zn": 0.02}, "DD-PBE0": {"Ag": 0.42, "F": 0.0, "O": 0.56, "Zn": 0.02}, "r²SCAN": {"Ag": 0.36, "F": 0.0, "O": 0.59, "Zn": 0.05}, "PBEsol": {"Ag": 0.33, "F": 0.0, "O": 0.59, "Zn": 0.08}, "PBEsol on the mesh": {"Ag": 0.34, "F": 0.0, "O": 0.59, "Zn": 0.07}}, "isotopes": {"¹⁰⁷Ag": {"I": "1/2", "γ/2π_MHz/T": -1.731, "natural_abundance_percent": 51.839, "tests_on_radicals": {"with pure d spin": {"all_electron_a_in_HSE06_MHz": 108, "VASP's_error_percent": {"HSE06": 2}}, "with s-like spin": {"all_electron_a_in_HSE06_MHz": -1759, "VASP's_error_percent": {"HSE06": 1, "r²SCAN": 1, "PBEsol": 0}}, "VASP's_error_in_b_in_HSE06_percent": 1}}, "¹⁹F": {"I": "1/2", "γ/2π_MHz/T": 40.078, "natural_abundance_percent": 100.0, "tests_on_radicals": {"with s-like spin": {"all_electron_a_in_HSE06_MHz": 999, "VASP's_error_percent": {"HSE06": -1, "r²SCAN": 7, "PBEsol": 0}}, "with pure p spin": {"all_electron_a_in_HSE06_MHz": 153, "VASP's_error_percent": {"HSE06": 32, "r²SCAN": 205, "PBEsol": 59}}, "VASP's_error_in_b_in_HSE06_percent": 1}}, "¹⁷O": {"I": "5/2", "γ/2π_MHz/T": -5.774, "Q_barn": -0.0256, "natural_abundance_percent": 0.038, "tests_on_radicals": {"with s-like spin": {"all_electron_a_in_HSE06_MHz": -275, "VASP's_error_percent": {"HSE06": 3, "r²SCAN": 15, "PBEsol": 6}}, "with pure p spin": {"all_electron_a_in_HSE06_MHz": -58.8, "VASP's_error_percent": {"HSE06": 5, "r²SCAN": 69, "PBEsol": 19}}, "VASP's_error_in_b_in_HSE06_percent": 2}}, "⁶⁷Zn": {"I": "5/2", "γ/2π_MHz/T": 2.669, "Q_barn": 0.122, "natural_abundance_percent": 4.1, "tests_on_radicals": {"with s-like spin": {"all_electron_a_in_HSE06_MHz": 577, "VASP's_error_percent": {"HSE06": -2, "r²SCAN": -1, "PBEsol": 0}}, "VASP's_error_in_b_in_HSE06_percent": 3}}}, "about_the_shells": "No symmetry was imposed on the runs. The approximate point group has those of the crystal's operations that keep the nearby atoms within 0.07 Å (0.2 Å in a flexible network, if its bonds match), and the main spins and their couplings within 15%, in HSE06 or on a mesh if one was run. Spins and tensors are averaged over it, since the supercell and its k-point often have less symmetry than the defect. Where they split like nuclei by more than that, the group found is too low. A shell is the nuclei of one element that lie about as far from the defect's middle and whose principal values match within about 5% of the largest, by symmetry or by chance. Its values are their mean, and its place, neighbours and axis are those of one of them. Only the defect's own atoms, those with the most spin and the most strongly coupled are given, and none that lies nearly as close to the defect's image in the next cell. The values are for one frozen structure, whose spin can be gathered on fewer atoms than ESR finds. A real centre that hops or tunnels between like distortions shows their average, and one on another of the host's sites may differ.", "approximate_point_group": "Cs", "shells": [{"nucleus": "¹⁰⁷Ag", "count": 1, "role": "the defect's own and the one with the most spin in HSE06", "place_Å": "-1.09 0.63 0.29", "neighbours": "3 O at 2.05 to 2.14 Å", "spin_on_each_atom": {"HSE06": 0.426, "DD-PBE0": 0.422, "r²SCAN": 0.363, "PBEsol": 0.327, "PBEsol on the mesh": 0.341}, "spin_in_its_sphere_in_HSE06": {"s": -0.003, "p": 0.004, "d": 0.409}, "isotropic_a_MHz": {"HSE06": 80.3, "DD-PBE0": 75.5, "r²SCAN": 47.2, "PBEsol": 0.53, "PBEsol on the mesh": 4.36}, "core's_part_of_a_in_HSE06_MHz": 16.0, "axial_b_MHz": {"HSE06": 28.0, "DD-PBE0": 27.7, "r²SCAN": 22.9, "PBEsol": 21.0, "PBEsol on the mesh": 22.0}, "principal_values_in_HSE06_MHz": [136, 56.9, 47.9], "axis_of_b_in_HSE06": "0.85 -0.49 -0.20"}, {"nucleus": "¹⁹F", "count": 1, "role": "the defect's own", "place_Å": "1.09 -0.63 -0.29", "from_the_nearest_atom_with_the_most_spin_Å": 2.58, "neighbours": "3 Zn at 2.08 to 2.11 Å", "spin_on_each_atom": {"HSE06": -0.002, "DD-PBE0": -0.002, "r²SCAN": -0.002, "PBEsol": 0.0, "PBEsol on the mesh": 0.0}, "isotropic_a_MHz": {"HSE06": -15.4, "DD-PBE0": -14.9, "r²SCAN": -12.6, "PBEsol": -4.95, "PBEsol on the mesh": -7.36}, "core's_part_of_a_in_HSE06_MHz": 0.37, "axial_b_MHz": {"HSE06": 2.36, "DD-PBE0": 2.42, "r²SCAN": 2.77, "PBEsol": 3.45, "PBEsol on the mesh": 3.53}, "principal_values_in_HSE06_MHz": [-18.0, -17.5, -10.7], "axis_of_b_in_HSE06": "0.81 -0.47 0.35"}, {"nucleus": "¹⁷O", "count": 1, "place_Å": "-0.76 0.44 2.39", "from_the_nearest_atom_with_the_most_spin_Å": 2.14, "neighbours": "3 Zn at 1.98 to 1.99 Å and 1 Ag at 2.14 Å", "spin_on_each_atom": {"HSE06": 0.234, "DD-PBE0": 0.232, "r²SCAN": 0.214, "PBEsol": 0.192, "PBEsol on the mesh": 0.198}, "spin_in_its_sphere_in_HSE06": {"s": 0.008, "p": 0.206}, "isotropic_a_MHz": {"HSE06": -54.5, "DD-PBE0": -52.9, "r²SCAN": -58.7, "PBEsol": -37.9, "PBEsol on the mesh": -35.6}, "core's_part_of_a_in_HSE06_MHz": 33.6, "axial_b_MHz": {"HSE06": -39.0, "DD-PBE0": -38.7, "r²SCAN": -35.3, "PBEsol": -30.3, "PBEsol on the mesh": -31.3}, "principal_values_in_HSE06_MHz": [-133, -15.6, -15.5], "axis_of_b_in_HSE06": "0.15 -0.09 0.98", "quadrupole_coupling_eQVzz/h_MHz": {"HSE06": -4.32, "DD-PBE0": -4.27, "r²SCAN": -3.66, "PBEsol": -3.25, "PBEsol on the mesh": -3.28}, "η_in_HSE06": 0.04}, {"nucleus": "¹⁷O", "count": 2, "place_Å": "-0.64 2.57 -0.24", "from_the_nearest_atom_with_the_most_spin_Å": 2.05, "neighbours": "3 Zn at 1.94 to 1.99 Å and 1 Ag at 2.05 Å", "spin_on_each_atom": {"HSE06": 0.137, "DD-PBE0": 0.137, "r²SCAN": 0.136, "PBEsol": 0.124, "PBEsol on the mesh": 0.128}, "spin_in_its_sphere_in_HSE06": {"s": 0.003, "p": 0.118}, "isotropic_a_MHz": {"HSE06": -19.3, "DD-PBE0": -18.3, "r²SCAN": -23.1, "PBEsol": -8.61, "PBEsol on the mesh": -9.86}, "core's_part_of_a_in_HSE06_MHz": 19.8, "axial_b_MHz": {"HSE06": -23.3, "DD-PBE0": -23.3, "r²SCAN": -22.5, "PBEsol": -19.9, "PBEsol on the mesh": -20.3}, "principal_values_in_HSE06_MHz": [-65.9, 4.2, 3.84], "axis_of_b_in_HSE06": "-0.17 0.72 -0.67", "quadrupole_coupling_eQVzz/h_MHz": {"HSE06": -2.06, "DD-PBE0": -2.05, "r²SCAN": -1.9, "PBEsol": -1.67, "PBEsol on the mesh": -1.69}, "η_in_HSE06": 0.38}, {"nucleus": "¹⁷O", "count": 1, "place_Å": "-0.75 0.43 -2.73", "from_the_nearest_atom_with_the_most_spin_Å": 3.04, "neighbours": "4 Zn at 1.94 to 2.04 Å", "spin_on_each_atom": {"HSE06": 0.015, "DD-PBE0": 0.015, "r²SCAN": 0.015, "PBEsol": 0.016, "PBEsol on the mesh": 0.017}, "spin_in_its_sphere_in_HSE06": {"s": 0.001, "p": 0.011}, "isotropic_a_MHz": {"PBEsol": -13.4, "PBEsol on the mesh": -10.5}, "core's_part_of_a_in_HSE06_MHz": 1.65, "axial_b_MHz": {"HSE06": -2.31, "DD-PBE0": -2.3, "r²SCAN": -2.24, "PBEsol": -2.11, "PBEsol on the mesh": -2.37}, "principal_values_in_HSE06_MHz": [-14.1, -7.16, -7.1], "axis_of_b_in_HSE06": "-0.31 0.18 0.93", "quadrupole_coupling_eQVzz/h_MHz": {"HSE06": -0.38, "DD-PBE0": -0.38, "r²SCAN": -0.4, "PBEsol": -0.45, "PBEsol on the mesh": -0.45}, "η_in_HSE06": 0.42}, {"nucleus": "⁶⁷Zn", "count": 2, "place_Å": "-0.70 2.36 -2.22", "from_the_nearest_atom_with_the_most_spin_Å": 3.06, "neighbours": "4 O at 1.95 to 1.99 Å", "spin_on_each_atom": {"HSE06": 0.005, "DD-PBE0": 0.005, "r²SCAN": 0.008, "PBEsol": 0.011, "PBEsol on the mesh": 0.011}, "spin_in_its_sphere_in_HSE06": {"s": -0.001, "d": 0.006}, "isotropic_a_MHz": {"HSE06": -6.02, "DD-PBE0": -5.92, "r²SCAN": -7.05, "PBEsol": -4.98, "PBEsol on the mesh": -4.32}, "axial_b_MHz": {"HSE06": 0.83, "DD-PBE0": 0.87, "r²SCAN": 1.21, "PBEsol": 1.32, "PBEsol on the mesh": 1.33}, "principal_values_in_HSE06_MHz": [-7.13, -6.58, -4.36], "axis_of_b_in_HSE06": "0.01 0.55 0.84", "quadrupole_coupling_eQVzz/h_MHz": {"HSE06": -6.87, "DD-PBE0": -6.87, "r²SCAN": -6.62, "PBEsol": -6.36, "PBEsol on the mesh": -6.4}, "η_in_HSE06": 0.65}, {"nucleus": "⁶⁷Zn", "count": 1, "place_Å": "0.88 -0.51 2.99", "from_the_nearest_atom_with_the_most_spin_Å": 3.53, "neighbours": "4 O at 1.96 to 1.98 Å", "spin_on_each_atom": {"HSE06": 0.005, "DD-PBE0": 0.005, "r²SCAN": 0.008, "PBEsol": 0.01, "PBEsol on the mesh": 0.01}, "spin_in_its_sphere_in_HSE06": {"s": -0.001, "p": 0.001, "d": 0.005}, "isotropic_a_MHz": {"HSE06": -4.81, "DD-PBE0": -4.68, "r²SCAN": -5.77, "PBEsol": -2.78, "PBEsol on the mesh": -3.83}, "axial_b_MHz": {"HSE06": 0.9, "DD-PBE0": 0.92, "r²SCAN": 1.13, "PBEsol": 1.18, "PBEsol on the mesh": 1.2}, "principal_values_in_HSE06_MHz": [-6.43, -5.0, -3.01], "axis_of_b_in_HSE06": "0.86 -0.50 0.06", "quadrupole_coupling_eQVzz/h_MHz": {"HSE06": 2.58, "DD-PBE0": 2.58, "r²SCAN": 2.55, "PBEsol": 2.42, "PBEsol on the mesh": 2.44}, "η_in_HSE06": 0.88}, {"nucleus": "⁶⁷Zn", "count": 2, "place_Å": "-0.72 2.33 3.03", "from_the_nearest_atom_with_the_most_spin_Å": 3.25, "neighbours": "4 O at 1.96 to 1.99 Å", "spin_on_each_atom": {"HSE06": 0.0, "DD-PBE0": 0.0, "r²SCAN": 0.003, "PBEsol": 0.005, "PBEsol on the mesh": 0.005}, "spin_in_its_sphere_in_HSE06": {"s": -0.001, "p": -0.001, "d": 0.003}, "isotropic_a_MHz": {"HSE06": -5.11, "DD-PBE0": -4.99, "r²SCAN": -5.53, "PBEsol": -3.58, "PBEsol on the mesh": -4.66}, "axial_b_MHz": {"HSE06": -0.41, "DD-PBE0": -0.43, "r²SCAN": -0.68, "PBEsol": -0.76, "PBEsol on the mesh": -0.77}, "principal_values_in_HSE06_MHz": [-5.94, -4.79, -4.6], "axis_of_b_in_HSE06": "0.99 0.12 -0.06", "quadrupole_coupling_eQVzz/h_MHz": {"HSE06": 4.07, "DD-PBE0": 4.06, "r²SCAN": 3.81, "PBEsol": 3.6, "PBEsol on the mesh": 3.62}, "η_in_HSE06": 0.6}], "agreement_between_methods": {"about": "Each is against HSE06. The overlap is 1 − Σ|s − s′|/Σ(|s| + |s′|) over all atoms, and is 1 where their spins are the same. The counts and the mean are over the shells above that have a principal value of 5 MHz or more in HSE06, and the mean is of the changes' sizes, in the principal value whose axis lies nearest to that of HSE06's largest. DD-PBE0 has nearly HSE06's share of exact exchange in this host, so their agreement is little test.", "DD-PBE0": {"overlap_of_the_atoms'_spins": 0.99, "shells_with_the_same_sign_of_a": "8 of 8", "same_strongest_shell": true, "mean_change_in_the_largest_principal_value_percent": 2}, "r²SCAN": {"overlap_of_the_atoms'_spins": 0.91, "shells_with_the_same_sign_of_a": "8 of 8", "same_strongest_shell": false, "mean_change_in_the_largest_principal_value_percent": 16}, "PBEsol": {"overlap_of_the_atoms'_spins": 0.84, "shells_with_the_same_sign_of_a": "8 of 8", "same_strongest_shell": false, "mean_change_in_the_largest_principal_value_percent": 31}}, "host_crystal": {"space_group": "P6_3mc", "primitive_cell_Å": ["3.2354 0.0000 0.0000", "-1.6177 2.8020 0.0000", "0.0000 0.0000 5.2115"], "supercell_matrix": [[2, 4, -1], [1, -3, -1], [-4, -3, -1]], "nearest_image_Å": 12.4}, "run_times": ["a rough start in PBEsol or PBEsol+U, an HSE06 relaxation, and the couplings in HSE06 and then in the three other methods, and in PBEsol on a mesh, in VASP (140 atoms): 4,545 s on 32 vCPUs (Intel Xeon)."]}